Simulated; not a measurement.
{"material": "amorphous As₄₆Ge₂₁Se₃₃", "nominal_atomic_percent": {"As": 46.0, "Ge": 21.0, "Se": 33.0}, "how_its_cells_were_made": "A learned potential (a NEP) cooled 6 melts of about 100 atoms (starting temperature 1200 K) at 0.7 K/ps, under 0.3 GPa, and another, PET-MAD, annealed them. VASP, in r²SCAN+rVV10 without spin, then relaxed each glass's atoms and volume at 0 K. The melts were cooled under a load, which was chosen to bring six trial glasses near their measured densities. So fast a quench leaves more disorder than a real glass has, and the composition may really crystallise or unmix.", "cell": "Number 5 of 6. One cell's values scatter about the glass's.", "atoms_in_the_cell": {"As": 46, "Ge": 21, "Se": 33}, "structure": {"method": "A learned potential's quench, last relaxed in r²SCAN+rVV10 by our DFT code.", "cubic_cell_side_angstrom": 14.06, "positions_angstrom": {"As": [[0.71, 12.17, 4.13], [7.39, 3.9, 4.27], [11.21, 0.51, 1.72], [9.2, 5.34, 6.41], [11.46, 12.27, 2.62], [8.28, 3.85, 0.12], [0.65, 3.68, 7.74], [9.28, 0.36, 4.6], [9.01, 6.18, 13.62], [12.56, 13.95, 13.78], [6.29, 6.21, 4.22], [12.56, 13.16, 9.73], [1.3, 7.76, 9.02], [12.97, 10.69, 9.57], [2.44, 1.39, 10.57], [3.44, 12.51, 11.78], [8.19, 10.47, 0.14], [5.37, 11.01, 12.12], [3.2, 13.32, 0.08], [6.09, 12.2, 4.77], [8.01, 9.4, 11.92], [2.03, 7.1, 12.61], [6.8, 8.52, 6.74], [5.24, 6.6, 6.43], [2.87, 2.96, 8.68], [12.62, 13.3, 4.52], [4.86, 11.9, 1.3], [13.12, 10.22, 7.19], [10.5, 10.22, 9.7], [3.72, 7.19, 9.11], [4.69, 0.34, 10.75], [4.34, 9.85, 14.05], [3.64, 2.27, 5.67], [4.73, 1.18, 13.94], [3.29, 0.92, 3.57], [0.76, 6.07, 10.76], [10.29, 7.2, 7.62], [9.21, 12.21, 3.62], [6.43, 8.82, 0.86], [3.71, 12.77, 4.6], [5.35, 1.05, 2.28], [3.83, 8.26, 11.32], [10.32, 8.55, 11.52], [6.91, 7.4, 12.95], [6.66, 12.39, 13.72], [1.92, 9.71, 10.49]], "Ge": [[10.75, 12.21, 11.08], [11.58, 4.25, 8.85], [11.61, 11.94, 6.3], [11.13, 5.55, 2.41], [5.63, 3.41, 2.65], [9.56, 6.79, 9.96], [2.9, 5.05, 10.03], [4.53, 6.6, 2.25], [2.08, 8.82, 4.63], [6.12, 2.39, 5.88], [5.37, 10.55, 6.48], [9.23, 0.9, 12.72], [3.08, 2.7, 12.63], [7.04, 5.38, 7.68], [13.43, 3.6, 4.14], [0.95, 11.65, 6.52], [3.58, 14.04, 6.71], [5.14, 13.4, 8.54], [0.06, 5.99, 3.82], [0.13, 4.32, 0.84], [7.24, 0.13, 5.81]], "Se": [[6.38, 3.17, 8.16], [0.33, 2.47, 2.28], [4.03, 8.82, 3.39], [11.67, 11.74, 13.21], [12.44, 6.23, 7.81], [12.13, 7.27, 3.69], [3.69, 4.53, 3.46], [9.0, 6.51, 1.94], [6.0, 4.48, 0.56], [11.08, 13.64, 7.89], [9.83, 10.66, 5.41], [7.83, 2.69, 12.11], [1.15, 6.3, 1.71], [0.73, 9.14, 12.48], [0.04, 2.16, 5.92], [7.82, 8.07, 4.61], [10.62, 4.88, 10.89], [8.93, 0.36, 0.96], [13.3, 2.73, 9.41], [4.34, 4.59, 11.87], [1.45, 6.72, 5.56], [7.44, 13.85, 8.15], [12.0, 5.06, 0.25], [2.8, 9.98, 6.65], [7.18, 6.43, 9.83], [8.61, 13.23, 11.22], [0.77, 3.44, 12.83], [5.18, 11.02, 8.82], [1.5, 13.51, 7.86], [10.07, 3.29, 7.31], [11.07, 3.62, 3.79], [11.52, 1.46, 12.34], [0.16, 9.87, 3.65]]}}, "density": {"method": "The volume that VASP's r²SCAN+rVV10 gave after the learned potential's quench.", "known_error": "It was about 4% under the measured density in 32 chalcogenide glasses and films.", "g_per_cm3": 4.53}, "thermal_conductivity": {"method": "Calculated by the harmonic theory of Allen and Feldman, in r²SCAN+rVV10 without spin, by our plane-wave PAW DFT code. That relaxed the cell's atoms again at its volume, to 0.003 eV/Å, and found its force constants by perturbation theory, at 300 eV and Γ. They were interpolated to 4×4×4 wavevectors, with the long-ranged forces of the Born charges. A mode's diffusivity sums its couplings to the others by the heat flux, and we gave that sum's delta function a Gaussian's standard deviation of 0.47 meV, which is four spacings of the lower half of the modes. The modes have Bose–Einstein statistics, and the structure is frozen at every temperature. Anharmonicity, the long free paths of sound waves, any electrons' heat and a film's interfaces are left out.", "known_error": "It usually reads low, and it failed its check on changes. For about 35 chalcogenide glasses and films at room temperature, it gave a median of about 0.75 of the measured value, and 0.6 to 1.15 for eight in ten. Most bulk selenides read about 0.7, as did Ge₂Sb₂Te₅, the best-measured film, while one laboratory's films and two Te-rich glasses mostly read high. It followed the changes among bulk Ge–Ga–Se glasses, but among like tellurides it did worse than assuming none. Other temperatures are unchecked, and many such glasses soften or crystallise below 600 K.", "at_300_k_w_per_m_k": 0.151, "along_x_y_and_z_at_300_k_w_per_m_k": [0.132, 0.162, 0.159], "by_temperature_w_per_m_k": {"100 K": 0.134, "150 K": 0.143, "200 K": 0.147, "250 K": 0.15, "300 K": 0.151, "400 K": 0.152, "500 K": 0.153, "600 K": 0.153}}, "dielectric_response": {"method": "Perturbation theory in r²SCAN+rVV10 by our DFT code, on one shifted k-point, with the ions' part from the harmonic modes at Γ. One soft mode can dominate that part in a cell.", "known_error": "These weren't checked against measurements, and defect levels in a quenched cell's gap can inflate them. In 99 chalcogenide cells the electronic constant was a median 6% above that of a method in VASP, and the static one 9%. In this cell, the program warned that the k-points may be too few for this response.", "electronic_dielectric_constant": 9.41, "static_dielectric_constant": 11.8, "mean_born_charges_e": {"As": 0.08, "Ge": 2.09, "Se": -1.44}}, "run_times": ["r²SCAN+rVV10 relaxation, perturbation theory with a field and Allen–Feldman sums in our DFT code (100 atoms): 1,002 s on 16 vCPUs (AMD EPYC)."]}